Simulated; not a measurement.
{"formula": "Y7Zn", "space_group": "P4/mmm", "property": "a calculation that gave no result", "of": {"calculation": "a calculation of field gradients", "settings": {"element": "Zn", "spin_orbit": false}}, "method": {"name": "a calculation of field gradients, for the crystal as relaxed in r²SCAN", "program": "dft"}, "caution": "The crystal's structure or ground state is in some doubt; see the notes after the results.", "structure": {"cell": {"a": 3.604, "c": 18.958}, "sites": [["Y", "1a", 0, 0, 0], ["Y", "2g", 0, 0, 0.2699], ["Y", "2h", 0.5, 0.5, 0.1362], ["Y", "2h", 0.5, 0.5, 0.4075], ["Zn", "1b", 0, 0, 0.5]], "relaxed_in": "r²SCAN", "starting_structure": "a calculated one from the Alexandria database"}, "ground_state": {"method": "r²SCAN", "program": "dft", "energy_above_hull_meV_per_atom": 41, "magnetic_order": "antiferromagnetic"}, "notes_on_the_results": {"notes": ["The electrons settled in another state when they were calculated again.", "The remaining notes are on the crystal's structure and ground state.", "DFT often gives a metal weak moments that the real one lacks, so this one's may not be real.", "In its magnetic order, a distortion shifts atoms by up to 0.02 Å, which is averaged out in the structure that is given."]}, "run_times": {"this_calculation": ["r²SCAN single point with electric field gradients, 2 runs (16 atoms, 420 k-points, spin-polarised): 12 to 14 min each on 16 vCPUs (AMD EPYC)."]}}